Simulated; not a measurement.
{"formula": "Ag2ScInS4", "space_group": "I-4", "property": "effective masses", "method": {"name": "r²SCAN without spin–orbit coupling or phonons, as the bare bands' conductivity masses, averaged over each edge's carriers at 300 K", "program": "The DFT code and BoltzTraP2 26.3.1", "known_error": "We have no test on bands as narrow as its holes', whose masses depend strongly on the functional, and whose real carriers often hop as small polarons, while in our tests the electrons' masses of 12 semiconductors were 8% off HSE06's."}, "notes": ["A carrier's mass is the harmonic mean over directions.", "The distance to the next band is the least at one k-point, among the states within 0.1 eV of the edge.", "Spin–orbit coupling on its heavy atoms can change the masses markedly.", "Coordinates of k are in the reciprocal axes of the conventional cell.", "The remaining notes are on the crystal's structure and ground state.", "r²SCAN puts Cu's and Ag's filled d levels too high, so such a compound's gap is typically 0.6 to 1.1 eV too narrow, and can close."], "values": {"electron_mass_mₑ": 0.42, "electron_masses_by_direction_mₑ": {"in the ab plane": 0.4, "along c": 0.48}, "electron_density_of_states_mass_mₑ": 0.41, "effective_density_of_conduction_states_at_300_K_per_cm3": 6.5e+18, "conduction_bottom_at": "Γ", "distance_to_the_next_conduction_band_eV": 0.77, "hole_mass_mₑ": 3.2, "hole_masses_by_direction_mₑ": {"in the ab plane": 3.7, "along c": 2.5}, "hole_density_of_states_mass_mₑ": 6.7, "effective_density_of_valence_states_at_300_K_per_cm3": 4.3e+20, "valence_top_at": "near k = (0.35, 0.01, 0)", "distance_to_the_next_valence_band_eV": 0.11}, "structure": {"cell": {"a": 5.837, "c": 11.459}, "sites": [["Ag", "2a", 0, 0, 0], ["Ag", "2c", 0, 0.5, 0.25], ["Sc", "2b", 0, 0, 0.5], ["In", "2d", 0, 0.5, 0.75], ["S", "8g", 0.2352, 0.2489, 0.6241]], "relaxed_in": "r²SCAN", "starting_structure": "a calculated one from the Alexandria database"}, "ground_state": {"method": "r²SCAN", "program": "dft", "energy_above_hull_meV_per_atom": 75, "magnetic_order": "none"}, "run_times": {"this_property": ["r²SCAN single point with band energies, 2 runs (8 atoms, 4×4×4 k-mesh): 11 s (bands at 39 k-points) and 11 s (bands at 34 k-points) on 4 vCPUs (AMD EPYC).", "r²SCAN single point with band energies, 4 runs (8 atoms, 4×4×4 k-mesh): from 12 s (bands at 274 k-points) to 13 s (bands at 320 k-points) on 16 vCPUs (AMD EPYC), summing to 50 s.", "BoltzTraP2, band interpolation and Boltzmann transport (8 atoms, 4 bands, 543 irreducible k-points): 24 s on 4 vCPUs (AMD EPYC).", "Together these used 16 vCPU-minutes."]}}